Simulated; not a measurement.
{"formula": "Sn4Sb3Se", "space_group": "Cmmm", "property": "plasma frequency and Fermi velocity", "method": {"name": "r²SCAN+rVV10", "program": "The DFT code and BoltzTraP2 26.3.1", "known_error": "In our tests on 28 metals, its plasma frequencies missed the measured ones by 13% in the median and were mostly too high, most of all in the magnets Fe and FeSn, at 1.7 and 2.6 times the measured."}, "notes": ["BoltzTraP2 interpolated the bands from 2783 irreducible k-points. The sums over the Fermi surface are at 300 K, without spin–orbit coupling. The plasma frequency is Drude's, unscreened. All electrons are taken to have one mean free path λ, which isn't calculated. Correlations that make electrons heavier are left out."], "values": {"plasma_frequency_eV": 6.44, "rms_fermi_velocity_1e5_m_per_s": 11.6, "resistivity_times_mean_free_path_1e-16_ohm_m2": 14.2, "lowest_plasma_frequency_eV": 6.24, "highest_plasma_frequency_eV": 6.8, "resistivity_times_mean_free_path_along_best_axis_1e-16_ohm_m2": 13.6, "resistivity_times_mean_free_path_along_worst_axis_1e-16_ohm_m2": 14.7}, "structure": {"cell": {"a": 8.582, "b": 12.158, "c": 4.273}, "sites": [["Sn", "4g", 0.2483, 0, 0], ["Sn", "4j", 0, 0.2512, 0.5], ["Sb", "2c", 0.5, 0, 0.5], ["Sb", "4e", 0.25, 0.25, 0], ["Se", "2d", 0, 0, 0.5]], "relaxed_in": "r²SCAN+rVV10", "starting_structure": "a calculated one from the Alexandria database"}, "ground_state": {"method": "r²SCAN+rVV10", "program": "dft", "energy_above_hull_meV_per_atom": 38, "magnetic_order": "none"}, "notes_on_the_results": {"notes": ["The plasma frequency is 6.80 eV along b, 6.25 along c and 6.24 along a, with a root mean square of 6.44. On their own k-mesh, these sums have 0.33 states per eV and atom at the Fermi level.", "The resistivity times λ is 13.6 × 10⁻¹⁶ Ω m² along b, 14.4 along a and 14.7 along c, with a harmonic mean of 14.2."]}, "run_times": {"this_property": ["r²SCAN+rVV10 single point with band energies, 10 runs (8 atoms, 224 k-points): from 9 s (bands at 64 k-points) to 26 s (bands at 1,392 k-points) on 16 vCPUs, summing to 2.7 min.", "BoltzTraP2, band interpolation and Boltzmann transport, 5 runs (8 atoms, 4 bands): from 5 s (64 irreducible k-points) to 58 s (2,783 irreducible k-points) on 4 vCPUs (AMD EPYC), summing to 91 s.", "Together these used 49 vCPU-minutes."]}}